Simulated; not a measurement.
{"formula": "Ca2LaAg", "space_group": "P4mm", "property": "a calculation that gave no result", "of": {"calculation": "the spins' linear response", "settings": {"transition": "Curie", "functional": "r2SCAN"}}, "method": {"name": "the spins' linear response, for the crystal as relaxed in r²SCAN", "program": "dft"}, "notes": ["The remaining notes are on the crystal's structure and ground state.", "r²SCAN can give a metal moments that are too large, or that the real one lacks, and can choose the wrong order."], "caution": "The crystal's structure or ground state is in some doubt; see the notes after the results.", "structure": {"cell": {"a": 3.779, "c": 9.587}, "sites": [["Ca", "1a", 0, 0, 0], ["Ca", "1b", 0.5, 0.5, 0.3156], ["La", "1a", 0, 0, 0.6183], ["Ag", "1b", 0.5, 0.5, 0.8171]], "relaxed_in": "r²SCAN", "starting_structure": "a calculated one from the Alexandria database"}, "ground_state": {"method": "r²SCAN", "program": "dft", "energy_above_hull_meV_per_atom": 55, "magnetic_order": "ferromagnetic", "kind_of_order_is_decided_in_this_method": false}, "notes_on_the_results": {"notes": ["The calculation in r²SCAN gave no ordering temperature. The response couldn't be completed, as happens where a moment dies on the finer mesh or the state is unstable, so there are no values.", "The remaining notes are on the crystal's structure and ground state.", "In its magnetic order, a distortion shifts atoms by up to 0.06 Å, which is averaged out in the structure that is given."]}, "run_times": {"this_calculation": ["r²SCAN single point (8 atoms, 60 k-points, spin-polarised, light settings): 95 s on 4 vCPUs (Intel Xeon).", "r²SCAN single point with exchange couplings, stopped by an error (8 atoms, 416 k-points, spin-polarised): 19 min on 16 vCPUs (Intel Xeon).", "Together these used 5.1 vCPU-hours."]}}